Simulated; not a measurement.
{"formula": "Cu(SO4)2", "space_group": "C2/m", "property": "electric field gradients and quadrupole couplings", "method": {"name": "r²SCAN+rVV10", "program": "dft", "known_error": "In our tests on 74 crystals, none a known magnet or with a U, 83 quadrupole couplings lay typically 10% from the measured ones, but small ones can be far off, and in four salts with nearly degenerate d orbitals Fe's Mössbauer splittings were mostly 1.6 to 3 times too large."}, "notes": ["The gradients are for atoms at rest. Vzz is the tensor's principal value of largest size. A coupling is the size of eQVzz/h, for the isotope's tabulated quadrupole moment Q (Stone, IAEA, INDC(NDS)-0833, 2021). A site's number counts its element's sites in the structure's order.", "The gradients are those of the magnetic state, whose order, uneven filling of the orbitals or slight distortion can give a site a gradient or an asymmetry that the structure's symmetry forbids. Where it makes a site's atoms differ, the largest is given. An NQR line leaves out the hyperfine field of that order, which would split it.", "The remaining notes are on the crystal's structure and ground state.", "Without a U, the gap in r²SCAN+rVV10 of a compound with moments on an open d shell can be several times too narrow.", "r²SCAN+rVV10 can choose the wrong magnetic order, or give one to a crystal that really has none."], "caution": "The crystal's structure or ground state is in some doubt; see the notes after the results.", "structure": {"cell": {"a": 8.989, "b": 6.781, "c": 4.572, "beta": 83.58}, "sites": [["Cu", "2a", 0, 0, 0], ["S", "4i", 0.2032, 0, 0.3376], ["O", "4i", 0.18, 0, 0.6614], ["O", "4i", 0.3598, 0, 0.2407], ["O", "8j", 0.1161, 0.1678, 0.212]], "relaxed_in": "r²SCAN+rVV10", "starting_structure": "a calculated one from the Alexandria database"}, "values": {"sites": {"Cu": {"Vzz_1e21_V_per_m2": -11.1, "asymmetry": 0.06, "Vzz_axis": "at 88° to its shortest bond (to O)", "isotope": "63Cu", "quadrupole_coupling_size_MHz": 59.0, "highest_NQR_line_MHz": 29.5}, "S": {"Vzz_1e21_V_per_m2": -4.06, "asymmetry": 0.66, "isotope": "33S", "quadrupole_coupling_size_MHz": 6.81, "highest_NQR_line_MHz": 3.64}, "O1": {"Vzz_1e21_V_per_m2": 12.1, "asymmetry": 0.37, "isotope": "17O", "quadrupole_coupling_size_MHz": 7.51, "highest_NQR_line_MHz": 2.2}, "O2": {"Vzz_1e21_V_per_m2": 9.9, "asymmetry": 0.07, "isotope": "17O", "quadrupole_coupling_size_MHz": 6.13, "highest_NQR_line_MHz": 1.84}, "O3": {"Vzz_1e21_V_per_m2": -14.9, "asymmetry": 0.48, "isotope": "17O", "quadrupole_coupling_size_MHz": 9.21, "highest_NQR_line_MHz": 2.65}}}, "ground_state": {"method": "r²SCAN+rVV10", "program": "dft", "energy_above_hull_meV_per_atom": 146, "magnetic_order": "antiferromagnetic", "kind_of_order_is_decided_in_this_method": false}, "notes_on_the_results": {"notes": ["By Löwdin's projections, Cu's d orbitals hold 9.04 electrons, and dxy + dx²−y² − (dxz + dyz)/2 − dz² is −0.35, with z along the axis of Vzz. These counts move charge from anions to cations, so they compare only between sites with like neighbours, and to about 0.03 electron. A positive imbalance makes Vzz more positive, but uneven p orbitals, which aren't counted, often outweigh it.", "The remaining notes are on the crystal's structure and ground state.", "The crystal's relaxation moved far from the starting structure.", "The magnetic order is undecided, since the lowest states are too close to rank with confidence.", "The gap depends on the order: in r²SCAN+rVV10 and on the same k-points, another state, with a net moment of 1.0 μB per formula unit, has a gap that is 0.07 eV narrower."]}, "run_times": {"this_property": ["r²SCAN+rVV10 single point with electric field gradients (22 atoms, 144 k-points, spin-polarised): 44 s on 16 vCPUs (AMD EPYC).", "r²SCAN+rVV10 single point (22 atoms, 144 k-points, spin-polarised): 46 s on 16 vCPUs (AMD EPYC).", "Together these used 24 vCPU-minutes."]}}